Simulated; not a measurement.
{"formula": "Rb3SbS3", "space_group": "P2_13", "property": "effective masses", "method": {"name": "r²SCAN+rVV10 without spin–orbit coupling or phonons, as the bare bands' conductivity masses, averaged over each edge's carriers at 300 K", "program": "The DFT code and BoltzTraP2 26.3.1", "known_error": "We have no test on bands as narrow as its holes', whose masses depend strongly on the functional, and whose real carriers often hop as small polarons, while in our tests the electrons' masses of 12 semiconductors were 8% off HSE06's."}, "notes": ["The distance to the next band is the least at one k-point, among the states within 0.1 eV of the edge.", "Spin–orbit coupling on its heavy atoms can change the masses markedly.", "Coordinates of k are in the reciprocal axes of the conventional cell.", "The remaining notes are on the crystal's structure and ground state.", "The gap in r²SCAN+rVV10 is typically 20 to 30% too narrow, by our tests."], "values": {"electron_mass_mₑ": 2.0, "electron_density_of_states_mass_mₑ": 4.5, "effective_density_of_conduction_states_at_300_K_per_cm3": 2.4e+20, "conduction_bottom_at": "R", "distance_to_the_next_conduction_band_eV": 0.0, "hole_mass_mₑ": 14, "hole_density_of_states_mass_mₑ": 17, "effective_density_of_valence_states_at_300_K_per_cm3": 1.8e+21, "valence_top_at": "near k = (0.43, 0, 0)", "distance_to_the_next_valence_band_eV": 0.0}, "structure": {"cell": {"a": 9.769}, "sites": [["Rb", "4a", 0.0601, 0.0601, 0.0601], ["Rb", "4a", 0.5656, 0.5656, 0.5656], ["Rb", "4a", 0.8216, 0.8216, 0.8216], ["Sb", "4a", 0.2789, 0.2789, 0.2789], ["S", "12b", 0.0406, 0.2553, 0.3483]], "relaxed_in": "r²SCAN+rVV10", "starting_structure": "a calculated one from the Materials Project"}, "ground_state": {"method": "r²SCAN+rVV10", "program": "dft", "energy_above_hull_meV_per_atom": 0, "magnetic_order": "none"}, "notes_on_the_results": {"notes": ["Two bands meet at the conduction bottom."]}, "run_times": {"this_property": ["r²SCAN+rVV10 single point with band energies, 7 runs (28 atoms, 3×3×3 k-mesh): from 13 s (bands at 2 k-points) to 3.2 min (bands at 320 k-points) on 16 vCPUs (AMD EPYC), summing to 9.3 min.", "BoltzTraP2, band interpolation and Boltzmann transport (28 atoms, 17 bands, 157 irreducible k-points): 5 s on 4 vCPUs (Intel Xeon).", "Together these used 2.5 vCPU-hours."]}}